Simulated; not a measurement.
{"formula": "Rb2CuPdF6", "space_group": "I4/mmm", "property": "Bader charges", "method": {"name": "r²SCAN+U (U = 3 eV on Cu), with Bader's analysis of the density", "program": "our DFT code", "known_error": "In our tests on over 100 crystals, our DFT code's and VASP's mean charges of an element differed by 0.01 e in the median, and by about 0.3 e at most, in perchlorates, where our DFT code's match a calculation with all the electrons."}, "notes": ["A Bader charge is not an oxidation state: in a salt it's usually smaller, and in an alloy it also counts how the atoms share the space.", "Our own script averages the atoms' charges, and gives any maximum of the density on a bond between two like atoms of a non-metal or metalloid to those atoms.", "The remaining notes are on the crystal's structure and ground state.", "r²SCAN+U can choose the wrong magnetic order, or give one to a crystal that really has none.", "Where Cu is beyond divalent, the gap and the moments can be false: r²SCAN with a U gave both to LaCuO₃, whose films are paramagnetic metals (Wang et al., arXiv:2504.07369, 2025).", "With a U, an order of the d orbitals can distort a crystal far more than it really does."], "caution": "The crystal's structure or ground state is in some doubt; see the notes after the results.", "structure": {"cell": {"a": 5.82, "c": 8.801}, "sites": [["Rb", "4d", 0, 0.5, 0.25], ["Cu", "2a", 0, 0, 0], ["Pd", "2b", 0, 0, 0.5], ["F", "4e", 0, 0, 0.2575], ["F", "8h", 0.2347, 0.2347, 0]], "relaxed_in": "r²SCAN+U (U = 3 eV on Cu)", "starting_structure": "a calculated one from the Materials Project"}, "values": {"mean_charges_e": {"Rb": 0.91, "Cu": 1.41, "Pd": 1.3, "F": -0.76}, "mean_basin_volumes_Å3": {"Rb": 22.8, "Cu": 8.9, "Pd": 14.1, "F": 13.4}}, "ground_state": {"method": "r²SCAN+U", "program": "our DFT code", "energy_above_hull_meV_per_atom": 13, "magnetic_order": "antiferromagnetic"}, "notes_on_the_results": {"notes": ["The remaining notes are on the crystal's structure and ground state.", "The crystal's relaxation began in space group Fm-3m with 10 atoms in the primitive cell, and didn't keep that symmetry.", "The crystal has moments on Pd, which has no U, and in our tests on such compounds the gap in r²SCAN+U was typically a third of HSE06's."]}, "run_times": {"this_property": ["Our DFT code, r²SCAN+U single point with Bader charges (20 atoms, 150 k-points, spin-polarised): 37 s on 16 vCPUs (Intel Xeon)."]}}